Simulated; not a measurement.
{"formula": "Bi14WO24", "space_group": "P1", "property": "effective masses", "method": {"name": "r²SCAN without spin–orbit coupling or phonons, as the bare bands' conductivity masses, averaged over each edge's carriers at 300 K", "program": "The DFT code and BoltzTraP2 26.3.1"}, "notes": ["A carrier's mass is the harmonic mean over directions.", "The distance to the next band is the least at one k-point, among the states within 0.1 eV of the edge.", "Spin–orbit coupling on its heavy atoms can change the masses markedly.", "Coordinates of k are in the reciprocal axes of the conventional cell.", "The remaining notes are on the crystal's structure and ground state.", "With spin–orbit coupling a gap in r²SCAN is usually too narrow, so it needn't be nearer the real one than the gap without."], "caution": "Some of these results are doubtful; see the notes after them.", "values": {"electron_mass_mₑ": 1.2, "electron_masses_by_direction_mₑ": {"at 17° from the normal to the ab plane": 0.86, "at 21° from [1−10]": 1.1, "at 13° from [110]": 2.1}, "electron_density_of_states_mass_mₑ": 1.6, "effective_density_of_conduction_states_at_300_K_per_cm3": 4.9e+19, "conduction_bottom_at": "zone-boundary point k = (0.5, −0.5, 0)", "distance_to_the_next_conduction_band_eV": 0.2, "hole_mass_mₑ": 5.9, "hole_masses_by_direction_mₑ": {"at 4° from b": 4.6, "at 8° from a": 6.4, "at 8° from the normal to the ab plane": 7.7}, "hole_density_of_states_mass_mₑ": 6.5, "effective_density_of_valence_states_at_300_K_per_cm3": 4.2e+20, "valence_top_at": "near k = (0.02, 0.02, −0.25)", "distance_to_the_next_valence_band_eV": 0.01}, "structure": {"cell": {"a": 8.773, "b": 8.8, "c": 10.597, "alpha": 114.23, "beta": 114.21, "gamma": 89.84}, "sites": [["Bi", "1a", 0, 0, 0], ["Bi", "1a", 0.0245, 0.4951, 0.3381], ["Bi", "1a", 0.0817, 0.9403, 0.6553], ["Bi", "1a", 0.1195, 0.4359, 0.0056], ["Bi", "1a", 0.2098, 0.872, 0.3162], ["Bi", "1a", 0.2791, 0.3493, 0.6588], ["Bi", "1a", 0.3452, 0.7786, 0.0061], ["Bi", "1a", 0.4249, 0.2823, 0.3375], ["Bi", "1a", 0.4896, 0.7442, 0.6555], ["Bi", "1a", 0.6183, 0.6896, 0.3416], ["Bi", "1a", 0.6874, 0.1558, 0.6603], ["Bi", "1a", 0.7745, 0.6607, -0.0007], ["Bi", "1a", 0.8266, 0.0866, 0.3356], ["Bi", "1a", 0.9086, 0.5609, 0.6925], ["W", "1a", 0.54, 0.1918, 0.9698], ["O", "1a", 0.0141, 0.6211, 0.1609], ["O", "1a", 0.0412, 0.033, 0.4832], ["O", "1a", 0.0638, 0.403, 0.5131], ["O", "1a", 0.1016, 0.8205, 0.8466], ["O", "1a", 0.1576, 0.518, 0.846], ["O", "1a", 0.1776, 0.3402, 0.244], ["O", "1a", 0.2252, 0.7109, 0.4849], ["O", "1a", 0.2555, 0.9786, 0.1557], ["O", "1a", 0.3127, 0.6776, 0.1627], ["O", "1a", 0.3793, 0.222, 0.4908], ["O", "1a", 0.4244, 0.3452, 0.0391], ["O", "1a", 0.4349, 0.5921, 0.7539], ["O", "1a", 0.4428, 0.0998, 0.7641], ["O", "1a", 0.5566, 0.8886, 0.494], ["O", "1a", 0.5527, 0.5485, 0.5], ["O", "1a", 0.5371, 0.0273, 0.0267], ["O", "1a", 0.6703, 0.8464, 0.245], ["O", "1a", 0.7538, 0.2874, 0.0369], ["O", "1a", 0.7362, 0.2216, 0.5088], ["O", "1a", 0.7988, 0.7623, 0.8463], ["O", "1a", 0.8593, 0.4635, 0.8468], ["O", "1a", 0.8854, 0.7263, 0.5078], ["O", "1a", 0.9345, 0.0957, 0.7559], ["O", "1a", 0.9517, 0.9145, 0.154]], "relaxed_in": "r²SCAN", "starting_structure": "a calculated one from the Materials Project"}, "ground_state": {"method": "r²SCAN", "program": "dft", "energy_above_hull_meV_per_atom": 5, "magnetic_order": "none"}, "notes_on_the_results": {"notes": ["The remaining notes are on the crystal's structure and ground state.", "The crystal's relaxation moved far from the starting structure.", "Learned potentials relaxed some other structures of this formula and put them higher, and DFT didn't calculate them, so one may still be lower.", "The ground state's band edges weren't searched for again with spin–orbit coupling, so its gap with that may be too wide.", "Without spin–orbit coupling, a wide gap in r²SCAN of an oxide of Bi is typically within about 10% of the measured edge of absorption."], "on_the_method": {"known_error": "We have no test on bands as narrow as its holes', whose masses depend strongly on the functional, and whose real carriers often hop as small polarons."}}, "run_times": {"this_property": ["r²SCAN single point with band energies, 6 runs (39 atoms, 3×3×3 k-mesh): from 21 s (bands at 1 k-point) to 7.5 min (bands at 298 k-points) on 16 vCPUs (AMD EPYC), summing to 25 min.", "BoltzTraP2, band interpolation and Boltzmann transport (39 atoms, 11 bands, 578 irreducible k-points): 6 s on 4 vCPUs (AMD EPYC).", "Together these used 6.6 vCPU-hours."]}}